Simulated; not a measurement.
{"formula": "YPtAl3", "space_group": "I4mm", "property": "orbital make-up of the electronic states", "method": {"name": "r²SCAN, with Löwdin's projections of the states", "program": "our DFT code", "known_error": "In our tests on 61 crystals, our DFT code and VASP agreed within 0.05 eV on a centre and 1 point on a share nine times in ten, but another choice of orbitals often changes a share by 10 to 60% of itself, and typically moves a centre by 0.1 eV, or by 0.3 for an early metal's d and 0.7 for a metal's p."}, "notes": ["Our DFT code projects the states on free atoms' orbitals, made orthogonal by Löwdin's method, and our own script averages over energy, so counts and shares are approximate.", "A shell's centre is the mean energy of the middle 80% of its filled states, over all its element's atoms, and its marks are the means around their 10% and 90% points. Its count includes its share of the bonds, so a formally empty shell has one too.", "Energies are from the Fermi level, and states are counted down to −12 eV, or −17 for Y 4d and Al 3p. A shell may have gaps between its marks, so its centre is a mean and needn't be a level. Weight in a distant band can pull a mark far out, and the centre too.", "Densities of states are of both spins, and are converged to about 5%, except beside narrow peaks and in dips. Those at the Fermi level are averaged over about 0.1 eV, so beside a steep edge they take in its tail.", "The rest of the states lies in shells that aren't named, such as most elements' outer s, or in no orbital, as between the atoms. Most metals' empty p shells aren't projected on, so their neighbours' counts and shares take in part of that weight.", "The d shell of Y is wide enough to take in part of the neighbours' states, so its weight in the filled states and at the Fermi level can be too high.", "These states are calculated without spin–orbit coupling, which would split Pt 5d."], "values": {"filled_shells": {"Y 4d": {"electrons_per_atom": 2.0, "centre_eV": -2.19, "lower_mark_eV": -6.0, "upper_mark_eV": -0.3}, "Pt 5d": {"electrons_per_atom": 9.1, "centre_eV": -4.11, "lower_mark_eV": -5.3, "upper_mark_eV": -2.4}, "Al 3p": {"electrons_per_atom": 2.2, "centre_eV": -3.28, "lower_mark_eV": -7.2, "upper_mark_eV": -0.6}}, "states_at_the_fermi_level_per_eV_per_atom": 0.4, "mean_states_per_eV_per_atom_in_ranges_from_the_fermi_level": {"−1.5 to 0 eV": 0.5, "−0.3 to 0 eV": 0.45, "0 to 0.3 eV": 0.37, "0 to 1.5 eV": 0.27}, "shares_at_the_fermi_level_percent": {"Al 3p": 42, "Y 4d": 37, "Pt 5d": 9, "the rest": 12}, "states_at_the_fermi_level_per_eV_per_atom_of_its_element": {"Y 4d": 0.74, "Pt 5d": 0.18, "Al 3p": 0.28}}, "structure": {"cell": {"a": 4.207, "c": 10.759}, "sites": [["Y", "2a", 0, 0, 0], ["Pt", "2a", 0, 0, 0.3664], ["Al", "2a", 0, 0, 0.5896], ["Al", "4b", 0, 0.5, 0.2462]], "relaxed_in": "r²SCAN", "starting_structure": "a calculated one from the Alexandria database"}, "ground_state": {"method": "r²SCAN", "program": "our DFT code", "energy_above_hull_meV_per_atom": 55, "magnetic_order": "none"}, "notes_on_the_results": {"notes": ["Within 1.5 eV of the Fermi level the density of states, per eV and atom and averaged over about 0.1 eV, is highest (0.61) at −0.80 eV. Within 1.5 eV of the Fermi level it is lowest (0.19) at +1.05 eV."]}, "run_times": {"this_property": ["Our DFT code, r²SCAN single point with density of states (5 atoms, 9×9×9 k-mesh, 17×17×17 k-mesh for the density of states): 69 s on 4 vCPUs (Intel Xeon)."]}}